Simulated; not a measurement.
{"step": "cyclo[CH2CH2CH2CH2CH]* → cyclo[CH2CH2CH2CHCH]* + H*", "face": "TaSi₂(10-12)", "about": "Part of a network of reactions for the thermal atomic layer deposition of TaSi2 on itself. The slab was cut from the crystal at rev-vdW-DF2's lattice (a = 4.800, c = 6.586 Å), and is 7.6 Å thick, with its lowest 52% of atoms held and Si outermost. In rev-vdW-DF2 it had the lowest surface energy of 24 endings of 6 low-index faces that aren't polar, each in its smallest cell, at chemical potentials midway between those of the film's equilibria with its two neighbouring solids. In rev-vdW-DF2's tests of this slab with Cl, CO and an adatom, a finer k-mesh than the energies' moved an energy of adsorption by up to 0.009 eV (0.6%), a wider cell (where the site was the same) by 0.01 eV (0.7%), and more held layers by 0.06 eV (3.8%), where the percentages are of those energies' mean size.", "method": "Plane-wave PAW DFT in our DFT code. rev-vdW-DF2 made the structures and vibrations, from starts that learned potentials proposed, and r²SCAN+rVV10, optB88-vdW and RPBE are single points on those structures. optB88-vdW is close kin to rev-vdW-DF2, so their agreement shows little, and RPBE has no dispersion, so it binds large fragments too weakly. A star marks what is adsorbed. Each fragment is alone in its cell on a clean face, where a film that grows is crowded and rough. Energies are electronic, with no zero-point energy unless they say so. The slab is Ta27Si60, with its lowest 45 atoms held, in a cell of 1.53 nm² by 25 Å, with a dipole correction. Its k-mesh is 2×2 shifted for structures and 3×3 shifted for energies, which are extrapolated from a Gaussian smearing of 0.2 eV. Each energy had a search for lower electronic states. rev-vdW-DF2's also tested for a magnet, and the other methods have spin only where it found one. Wavenumbers are with the slab held still, so by the reduced mass the stretch of a bond to one of its atoms is too low, by up to about half where that atom is much the lighter. Reactants and products are each at their lowest found, and apart, from runs that aren't among those timed here. Atoms count as bonded within 1.22 times the sum of their covalent radii plus 0.1 Å, and hollows of different stacking aren't told apart.", "search": "The learned potential PET-MAD began 18 scans and 40 guesses with the bonds half made, and refined the lowest, which it also tried at 24 other places. Another learned potential climbed from 32 copies of the lowest tops. DFT tried 3 of the lowest paths, and a lower one may exist. Moves between sites and conformers are taken to be faster than the step. One calculator jumped between all these structures, which is the likely cause of any warning on its trajectory's energy.", "known_errors": ["Against 15 barriers of small molecules on Ru, Rh, Ir and NiAl, derived from measurements (three are those of functionals that match molecular beams, one of them RPBE), the mean absolute error was 0.41 eV (46% of the mean size) in rev-vdW-DF2, 0.50 (55%) in r²SCAN+rVV10, 0.35 (39%) in optB88-vdW and 0.16 (18%) in RPBE. On average rev-vdW-DF2 put the 7 from the gas 0.56 eV (77%) too low, the 5 splittings on the surface 0.29 eV (31%) too low and the 3 recombinations 0.28 eV (22%) too high. In rev-vdW-DF2, 29 differences between them of over 0.2 eV (0.87 on average) were 58% off, and 86% had the right sign. So rev-vdW-DF2 missed our pass mark (0.2 eV and 25%, with differences under 50% off and 85% right in sign). RPBE met it. Trends between faces are barely tested. No measured case had a halogen, a precursor or a large ligand, or was on Mo or a silicide.", "A random 162 steps were searched again on PET-MAD alone, about three times as hard and from another seed. In rev-vdW-DF2 its top was over 0.1 eV lower (about 14% of a typical barrier) in 24, and that much higher in 11. Only 10 of the lower ones were converged saddles that lead to the products, and those were at most 0.5 eV lower.", "As a test of the program alone, VASP made r²SCAN+rVV10 single points on the same structures for 1099 steps of smaller fragments without spin. Its barriers differed from our DFT code's by a mean 0.004 eV (0.6% of their mean size), and by at most 0.03."], "outcome": "The top is a saddle that was converged on DFT's forces, with a negative curvature along its mode. DFT relaxations from its two sides gave the structures before and after it. Those could stop at 0.05 eV/Å, so either may be a shelf and no true minimum.", "top_above_the_reactants_eV": {"rev-vdW-DF2": 1.06, "r²SCAN+rVV10": 1.09, "optB88-vdW": 1.11, "RPBE": 1.17, "range": "0.11 eV, 10% of their mean size (0.05 eV without RPBE)"}, "reaction_energy_eV": {"rev-vdW-DF2": 0.25, "r²SCAN+rVV10": 0.18, "optB88-vdW": 0.28, "RPBE": 0.44, "range": "0.26 eV, 90% of their mean size (0.10 eV without RPBE)", "signs": "agree"}, "rates": {"about": "By transition-state theory, at kT/h over the highest in free energy of the top and the two sides, with no tunnelling, diffusion or count of equivalent paths. Where two fragments meet, a constant is per site, and is to be multiplied by both coverages. The adsorbate's atoms vibrate harmonically on a rigid slab, with imaginary modes and those under 50 cm⁻¹ raised to that, which understates the entropy of what is loosely bound.", "°C": [200, 300, 400], "forward": {"rev-vdW-DF2_zero_point_change_to_the_top_eV": -0.16, "rev-vdW-DF2_prefactor_over_the_top_at_300_°C_per_s": "3.4e+12", "log10_rate_constant_per_s": {"rev-vdW-DF2": [2.9, 4.6, 5.9], "r²SCAN+rVV10": [2.6, 4.4, 5.6], "optB88-vdW": [2.3, 4.2, 5.5], "RPBE": [1.8, 3.7, 5.1], "range": [1.1, 0.9, 0.8], "range_without_RPBE": [0.6, 0.4, 0.4]}}, "backward": {"rev-vdW-DF2_zero_point_change_to_the_top_eV": -0.03, "rev-vdW-DF2_prefactor_over_the_top_at_300_°C_per_s": "1.0e+13", "log10_rate_constant_per_s": {"rev-vdW-DF2": [4.6, 6.1, 7.2], "r²SCAN+rVV10": [3.5, 5.2, 6.4], "optB88-vdW": [4.4, 5.9, 7.0], "RPBE": [5.5, 6.8, 7.8], "range": [2.0, 1.6, 1.4], "range_without_RPBE": [1.1, 0.9, 0.8]}}}, "in_rev-vdW-DF2": {"apart": {"cyclo[CH2CH2CH2CH2CH]*": "C to 1 Si and 1 Ta; H to 1 Ta", "cyclo[CH2CH2CH2CHCH]*": "C to 1 Si; C to 1 Si and 1 Ta; H to 1 Ta", "H*": "H to 1 Si and 1 Ta"}, "along_the_path": {"before": {"eV_against_the_top_on_the_structures_mesh": -0.83, "parting_C12–H14_Å": 1.13, "bonded": "C to 1 Si; H to 1 Ta"}, "top": {"eV_against_the_top_on_the_structures_mesh": 0.0, "parting_C12–H14_Å": 1.71, "bonded": "C to 1 Si; C to 1 Ta; H to 1 Si and 1 Ta"}, "after": {"eV_against_the_top_on_the_structures_mesh": -0.35, "parting_C12–H14_Å": 2.57, "bonded": "C to 1 Si; C to 1 Ta; H to 1 Si and 1 Ta"}}, "at_the_top": {"bonds_to_the_slab_Å": {"C1–Si(s)": [1.89], "C12–Ta(s)": [2.55], "H14–Si(s)": [1.83], "H14–Ta(s)": [1.87]}, "own_bonds_Å": {"C1–C3": 1.55, "C3–C6": 1.53, "C6–C9": 1.53, "C1–C12": 1.55, "C9–C12": 1.54}, "bader_charge_e": -1.07, "bader_charges_e": {"C1": -0.65, "C3": 0.04, "C6": 0.03, "C9": 0.04, "C12": -0.25}, "work_function_eV": {"clean": 4.94, "with_it": 4.49}, "d_band_centre_of_the_bonded_atoms_when_clean_eV": 0.62, "largest_move_of_a_slab_atom_Å": 0.28, "wavenumbers_cm-1": "838i 56 73 111 183 235 278 382 539 554 645 727 833 841 854 886 901 966 985 1002 1028 1050 1118 1140 1157 1212 1221 1267 1283 1292 1430 1434 1446 1663 2894 2911 2928 2939 2955 2966 2983 2995", "structure_Å": "C1 0.00 0.00 1.77; H2 1.02 0.32 2.05; C3 -0.58 -1.01 2.79; H4 -0.03 -0.94 3.74; H5 -0.51 -2.06 2.45; C6 -2.04 -0.56 2.99; H7 -2.47 -0.92 3.94; H8 -2.67 -0.96 2.18; C9 -1.95 0.96 2.90; H10 -1.51 1.37 3.83; H11 -2.93 1.45 2.78; C12 -0.97 1.21 1.74; H13 -0.45 2.17 1.86; H14 -2.41 1.01 0.84; Si(s) 0.03 -0.52 -0.04; Ta(s) -1.54 1.58 -0.72; Si(s) -3.85 0.37 -0.08"}}, "run_times": ["a search for a fragment's poses with the learned potential PET-MAD (101 atoms): 578 s on 16 vCPUs (AMD EPYC).", "a search for a step's saddles with the learned potential PET-MAD (101 atoms): 1,382 s on 16 vCPUs (AMD EPYC).", "rev-vdW-DF2 search for a saddle and its ends in our DFT code, with the learned potential PET-MAD choosing the steps (101 atoms): 940 s on 16 vCPUs (AMD EPYC).", "rev-vdW-DF2 relaxation of a slab in our DFT code (87 atoms): 36 s on 16 vCPUs (AMD EPYC).", "rev-vdW-DF2 single point on a slab in our DFT code, with a search for lower electronic states, 3 runs (87 to 101 atoms): 24 to 328 s each on 16 vCPUs (AMD EPYC).", "r²SCAN+rVV10 single point on a slab in our DFT code, with a search for lower electronic states, 2 runs (87 to 101 atoms): 135 to 279 s each on 16 vCPUs (AMD EPYC, Intel Xeon).", "optB88-vdW single point on a slab in our DFT code, with a search for lower electronic states, 2 runs (87 to 101 atoms): 43 to 248 s each on 16 vCPUs (AMD EPYC, Intel Xeon).", "RPBE single point on a slab in our DFT code, with a search for lower electronic states, 2 runs (87 to 101 atoms): 48 to 215 s each on 16 vCPUs (AMD EPYC, Intel Xeon).", "searches for saddles and their ends with a learned potential, and not DFT (101 atoms): 22 s on one shared H100.", "rev-vdW-DF2 force constants of an adsorbate by finite differences in our DFT code, 3 runs (101 atoms): 544 to 660 s each on 16 vCPUs (AMD EPYC)."]}